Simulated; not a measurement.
{"formula": "C25H30Ag2B2F8N10O2", "space_group": "P1", "property": "orbital make-up of the electronic states", "method": {"name": "r²SCAN+rVV10, with Löwdin's projections of the states", "program": "our DFT code", "known_error": "In our tests on 61 crystals, our DFT code and VASP agreed within 0.05 eV on a centre and 1 point on a share nine times in ten, but another choice of orbitals often changes a share by 10 to 60% of itself, and typically moves a centre by 0.1 eV, or by 0.3 for an early metal's d and 0.7 for a metal's p."}, "notes": ["Our DFT code projects the states on free atoms' orbitals, made orthogonal by Löwdin's method, and our own script averages over energy, so counts and shares are approximate.", "A shell's centre is the mean energy of the middle 80% of its filled states, over all its element's atoms, and its marks are the means around their 10% and 90% points. Its count includes its share of the bonds, so a formally empty shell has one too.", "What a shell has below the lowest energy that is counted, as in the 2s bands of N, O and F, is left out, so its count can be short.", "Energies are from the valence-band top, and states are counted down to −12 eV. A shell may have gaps between its marks, so its centre is a mean and needn't be a level. Weight in a distant band can pull a mark far out, and the centre too.", "The shares of the highest filled and the lowest empty state are means over any states that are degenerate with them. Those within 0.3 eV can differ, since a flatter band nearby can outweigh that state.", "The rest of the states lies in shells that aren't named, such as most elements' outer s, or in no orbital, as between the atoms. Most metals' empty p shells aren't projected on, so their neighbours' counts and shares take in part of that weight.", "The remaining notes are on the crystal's structure and ground state.", "r²SCAN+rVV10 puts Cu's and Ag's filled d levels too high, so such a compound's gap is typically 0.6 to 1.1 eV too narrow, and can close."], "caution": "The crystal's structure or ground state is in some doubt; see the notes after the results.", "values": {"filled_shells": {"Ag 4d": {"electrons_per_atom": 9.8, "centre_eV": -1.93, "lower_mark_eV": -3.8, "upper_mark_eV": -0.5}, "B 2p": {"electrons_per_atom": 0.8, "centre_eV": -7.26, "lower_mark_eV": -7.7, "upper_mark_eV": -6.3}, "C 2p": {"electrons_per_atom": 2.7, "centre_eV": -5.74, "lower_mark_eV": -9.1, "upper_mark_eV": -2.3}, "O 2p": {"electrons_per_atom": 4.7, "centre_eV": -4.37, "lower_mark_eV": -8.4, "upper_mark_eV": -1.4}, "N 2p": {"electrons_per_atom": 3.4, "centre_eV": -4.94, "lower_mark_eV": -9.3, "upper_mark_eV": -1.3}, "H 1s": {"electrons_per_atom": 0.6, "centre_eV": -6.18, "lower_mark_eV": -9.4, "upper_mark_eV": -3.2}, "F 2p": {"electrons_per_atom": 5.6, "centre_eV": -5.06, "lower_mark_eV": -7.9, "upper_mark_eV": -3.4}}, "shares_within_0.3_eV_of_the_valence_band_top_percent": {"Ag 4d": 53, "N 2p": 28, "C 2p": 7, "H 1s": 2, "the rest": 10}, "shares_within_0.3_eV_of_the_conduction_band_bottom_percent": {"C 2p": 57, "N 2p": 36, "Ag 4d": 1, "H 1s": 1, "the rest": 5}, "shares_of_the_highest_filled_state_percent": {"Ag 4d": 51, "N 2p": 30, "C 2p": 7, "H 1s": 2, "the rest": 10}, "shares_of_the_lowest_empty_state_percent": {"C 2p": 55, "N 2p": 37, "Ag 4d": 1, "H 1s": 1, "the rest": 6}}, "structure": {"cell": {"a": 7.798, "b": 8.133, "c": 12.384, "alpha": 80.3, "beta": 76.36, "gamma": 76.22}, "sites": [["Ag", "1a", -0.0028, 0.0038, 0.0013], ["Ag", "1a", 0.291, 0.6407, 0.1273], ["B", "1a", 0.4566, 0.0604, 0.4132], ["B", "1a", 0.9485, 0.5395, 0.6298], ["C", "1a", 0.0018, 0.5403, 0.0147], ["C", "1a", 0.1344, 0.1111, 0.7398], ["C", "1a", 0.1248, 0.6088, 0.919], ["C", "1a", 0.2585, 0.168, 0.7891], ["C", "1a", 0.2959, 0.1958, 0.0728], ["C", "1a", 0.3406, 0.2128, 0.9474], ["C", "1a", 0.3962, 0.704, 0.7358], ["C", "1a", 0.4023, 0.2318, 0.7189], ["C", "1a", 0.4034, 0.5754, 0.3767], ["C", "1a", 0.4597, 0.5686, 0.4801], ["C", "1a", 0.4868, 0.2793, 0.8832], ["C", "1a", 0.5178, 0.2876, 0.7675], ["C", "1a", 0.5138, 0.7783, 0.8848], ["C", "1a", 0.6135, 0.8669, 0.1405], ["C", "1a", 0.6228, 0.8555, 0.0205], ["C", "1a", 0.6492, 0.8357, 0.8027], ["C", "1a", 0.7648, 0.9115, 0.8384], ["C", "1a", 0.7764, 0.3731, 0.0864], ["C", "1a", 0.7945, 0.3841, 0.1937], ["C", "1a", 0.8798, 0.4534, 0.9951], ["C", "1a", 0.9017, 0.0159, 0.6429], ["C", "1a", 0.9141, 0.4793, 0.2062], ["C", "1a", 0.9933, 0.9488, 0.2702], ["C", "1a", 0.9772, 0.9595, 0.3867], ["C", "1a", 0.93, 0.508, 0.3196], ["O", "1a", 0.3966, 0.2848, 0.1143], ["O", "1a", 0.8814, 0.3733, 0.4013], ["N", "1a", 0.0093, 0.94, 0.1763], ["N", "1a", 0.0135, 0.0366, 0.8048], ["N", "1a", 0.0162, 0.5547, 0.1187], ["N", "1a", 0.2294, 0.1584, 0.9011], ["N", "1a", 0.2589, 0.6597, 0.9365], ["N", "1a", 0.3605, 0.5819, 0.2929], ["N", "1a", 0.3864, 0.7125, 0.854], ["N", "1a", 0.4998, 0.7885, 0.9941], ["N", "1a", 0.7532, 0.9193, 0.9475], ["N", "1a", 0.8937, 0.986, 0.7627], ["H", "1a", 0.0268, 0.9412, 0.5997], ["H", "1a", 0.1047, 0.978, 0.4001], ["H", "1a", 0.0685, 0.5187, 0.3159], ["H", "1a", 0.0994, 0.6063, 0.8365], ["H", "1a", 0.1515, 0.1345, 0.6496], ["H", "1a", 0.1505, 0.2417, 0.0998], ["H", "1a", 0.3588, 0.8306, 0.6912], ["H", "1a", 0.3226, 0.0597, 0.104], ["H", "1a", 0.3558, 0.5301, 0.5491], ["H", "1a", 0.3055, 0.6264, 0.7282], ["H", "1a", 0.3845, 0.2473, 0.1942], ["H", "1a", 0.4219, 0.2343, 0.629], ["H", "1a", 0.5329, 0.645, 0.6976], ["H", "1a", 0.4923, 0.832, 0.1937], ["H", "1a", 0.4782, 0.6948, 0.4878], ["H", "1a", 0.5877, 0.4764, 0.4786], ["H", "1a", 0.573, 0.3238, 0.9237], ["H", "1a", 0.6315, 0.338, 0.7166], ["H", "1a", 0.6631, 0.8221, 0.716], ["H", "1a", 0.6187, 0.9956, 0.1516], ["H", "1a", 0.6803, 0.3039, 0.075], ["H", "1a", 0.7309, 0.7831, 0.1679], ["H", "1a", 0.7167, 0.3227, 0.2671], ["H", "1a", 0.7877, 0.9815, 0.6232], ["H", "1a", 0.8715, 0.4463, 0.9098], ["H", "1a", 0.8707, 0.0694, 0.4106], ["H", "1a", 0.8976, 0.1514, 0.6151], ["H", "1a", 0.9396, 0.3753, 0.4621], ["H", "1a", 0.8412, 0.6311, 0.3401], ["H", "1a", 0.9416, 0.8435, 0.4364], ["F", "1a", 0.059, 0.4218, 0.5571], ["F", "1a", 0.0569, 0.6304, 0.6609], ["F", "1a", 0.3396, 0.9939, 0.5061], ["F", "1a", 0.3562, 0.1329, 0.3287], ["F", "1a", 0.5253, 0.1862, 0.443], ["F", "1a", 0.5973, 0.9293, 0.3737], ["F", "1a", 0.8222, 0.6515, 0.5737], ["F", "1a", 0.8588, 0.451, 0.7248]], "relaxed_in": "r²SCAN+rVV10", "starting_structure": "a measured one from the Crystallography Open Database"}, "ground_state": {"method": "r²SCAN+rVV10", "program": "our DFT code", "energy_above_hull_meV_per_atom": 248, "magnetic_order": "none"}, "notes_on_the_results": {"notes": ["The remaining notes are on the crystal's structure and ground state.", "The crystal's relaxation moved far from the starting structure.", "Its volume ends 6% smaller than in the measured structure from which it began. The calculation leaves out thermal and zero-point expansion."]}, "run_times": {"this_property": ["Our DFT code, r²SCAN+rVV10 single point with density of states (79 atoms, 48 k-points, 280-point k-mesh for the density of states): 18 min on 16 vCPUs (Intel Xeon)."]}}